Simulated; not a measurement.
{"film": "amorphous In–Ga–Zn oxide (In:Ga:Zn = 10:1:1)", "defect": "two H in an oxygen vacancy", "method": "Plane-wave PAW DFT in VASP 6.6.1, with the potentials In_d, Ga_d_GW, Zn, O and H, at 450 eV, in a periodic amorphous cell of about 72 metal atoms, made self-consistent at the one k-point (¼, ¼, ¼). Each run begins with a rough one in PBEsol, which in a charged cell gives a BRMIX warning, as it starts from neutral atoms. Every run is a single point at a structure that r²SCAN relaxed in our DFT code, in a cell that a learned potential had quenched. A defect's structure is a minimum from a search about one site. It needn't be the lowest there, nor its charge the stable one. The cell has one defect for about 100 O, and a uniform background cancels any charge. Its O are matched to the perfect film's by the least movement, which also names any vacant site, and a distance from the defect is from the nearest of that site and its H. r²SCAN and LAK are meta-GGAs, and HSE06 is a screened hybrid. A shift is a core electron's binding energy, as XPS sees it, less its element's mean in the perfect cell. An initial-state shift has no hole, and is that of the depth of r²SCAN's 1s level, for the metals too. A shift with the hole comes from the cost in total energy of taking an electron from one atom's O 1s, In 3d, Ga 2p or Zn 2p shell and out of the cell, while the valence electrons relax, without spin, and the atoms and the other core electrons are held. That cost less the 1s level's depth is set against its mean over eight O, or two atoms of that metal, drawn at random from the perfect cell, and the difference is added to the initial-state shift. A defect's cell is aligned with the perfect one on the levels of the half of the atoms that lie furthest from the defect. The atoms described are any hydroxyl's O, the nearest metal to any H on metal and, where electrons are trapped, the nearby metal or pair of metals whose spheres gain most s electrons in r²SCAN. Beside an H, those must also match the metals that hold the electrons in our DFT code. If that leaves no O or no metal, the most changed one is added, which is that within 4 Å whose 1s level the defect moves most, up or down. In, Ga and Zn count as bonded to O within 2.65, 2.35 and 2.5 Å, and to H within 2.45, 2.2 and 2.25, and H to O within 1.3.", "film's_making": "The film is modelled by 7 cubic, periodic and stoichiometric cells of 177 atoms, with no surface and no hydrogen of their own. A learned potential cooled each from a melt, at 30 K/ps from 1,900 to 700 K, at no pressure. Most compositions were cooled more slowly, but those like this one then tend to crystallise. 1 more of this film's cells was dropped for beginning to crystallise. r²SCAN relaxed the cells to zero pressure, though a cube keeps a shear stress of about 1 GPa, and aged them: it put a vacancy (neutral, and +2) or a proton at each O, or a hydride beside each metal atom, relaxed, undid that and relaxed again, and kept any form that was over 0.04 eV lower with no O–O or metal–metal bond. A wider search can still find lower ones. A sputtered or ALD film isn't made so, and its structure may differ.", "known_errors": "An initial-state shift can have the wrong sign beside a defect: in our first 450 or so defects, r²SCAN's hole added 0.4 to 1.0 eV at a hydroxyl, and took 0.3 to 1.0 eV from a metal with trapped electrons, 0.2 ± 0.1 from a hydride's metal and 0.1 ± 0.2 from an O beside a vacancy. Beside a charged defect that was alone, with no free carriers, the shifts would be roughly 0.2 eV higher for each positive charge and lower for each negative one, which can be 100% of them, and that isn't added. The few drawn atoms leave the zero of the shifts with a hole unsure by about 0.04 eV, or 8% of a shift of 0.5 eV. In five defects' cells, a cutoff of 600 eV or four k-points moved r²SCAN's shifts by at most 0.01 eV, or 2% of their mean size. Between gases, such shifts were within about 5% of those of PySCF with all electrons, though each metal had only two or three gases. No larger cell was tried, and no second code has repeated a film.", "lab_check": "Against hydroxyls' measured O 1s shifts in eight crystalline hydroxides and oxyhydroxides, r²SCAN's were 14% (0.16 eV) off on average, mostly too small, which passes our bar of 25%. LAK's and HSE06's were 12% off. In amorphous InGaZnO₄, ZnGa₂O₄ and ZnAl₂O₄, seven separations of O 1s from a metal's line, less the same in that metal's own oxide, were 92% (0.23 eV) off in r²SCAN, which misses that bar, though the sources themselves scatter by 0.1 to 0.3 eV. The shifts of metal–metal bonds in GaSe and InSe had the right sign and were 33% too small, but are too few for a test. No shift at a vacancy or a hydride was checked.", "series": "XPS shifts: pairs of H in oxygen vacancies in amorphous In–Ga–Zn oxide (In:Ga:Zn = 10:1:1)", "cell": {"name": "cell 6, site 122", "atoms_with_no_defect": "In60 Ga6 Zn6 O105", "side_Å": 13.31, "film's_density_g/cm³": 6.57}, "charge": "0", "hydrogen_is": "two H on metals", "metals_about_the_vacant_site_in_the_perfect_film": "Ga2Zn", "atoms_within_4_Å_of_the_defect_or_described_below,_by_their_numbers_in_this_cell,_xyz_in_Å": "the vacant site: -0.44 0.11 0.48; H 176: 0.00 0.00 0.00; H 177: 2.79 1.04 -0.85; Ga 62: 0.38 -1.16 -1.02; Ga 61: 0.41 0.76 1.72; In 31: 1.67 2.48 -1.04; O 78: -0.55 -0.84 2.27; In 38: 3.38 -0.56 0.33; Zn 69: -2.31 -0.46 1.37; O 121: 0.17 2.29 0.54; O 147: 2.18 -1.40 -1.16; O 128: -0.20 -2.71 -0.17; O 137: -0.42 -0.84 -2.60; O 106: -2.91 1.29 0.98; O 85: 2.75 3.39 0.66; O 163: 5.52 1.48 -1.27; O 83: 0.15 1.74 -2.28; O 151: 2.21 0.36 1.90; Ga 65: -1.42 0.79 -2.48; O 162: 4.80 0.59 1.35; O 108: 2.90 1.79 -3.87; O 92: 0.17 1.95 3.05; O 109: 2.96 4.09 -1.91; In 27: 4.52 3.96 -0.42; O 156: -2.97 -0.30 -1.85; O 107: 4.96 -1.70 -0.77; In 51: 3.75 2.23 2.30; In 57: 0.52 -3.00 1.86; In 3: -1.43 3.46 -0.45; O 73: -3.37 -2.01 0.77; Zn 66: 0.99 1.69 -4.00; O 122: -2.46 2.32 -1.80; In 9: 3.91 0.07 -4.35; In 23: 3.57 -2.41 -2.39", "about_this_form": ["The film doesn't go back once this defect is undone, so its changes include a lasting rearrangement."], "atoms": [{"line": "O 1s of atom 108", "is": "the most changed O within 4 Å", "neighbours_(and_how_many_O_each_metal_has)": "Zn at 1.92 Å (4 O), In at 2.05 Å (5 O), In at 2.15 Å (6 O)", "from_the_defect_Å": 3.11, "in_the_perfect_film": "Zn at 1.99 Å (4 O), In at 2.14 Å (5 O), In at 2.26 Å (6 O), In at 2.29 Å (6 O)", "moved_from_there_Å": 0.6, "initial-state_shift_in_r²SCAN_eV": -0.34, "of_which_the_change_from_the_perfect_film_eV": -0.76, "shift_with_the_hole_eV": {"r²SCAN": -0.29, "LAK": -0.28, "HSE06": -0.34}}, {"line": "Ga 2p of atom 62", "is": "the nearest metal to an H on metal", "neighbours": "O at 1.80, 1.83 and 1.86 Å; H at 1.59 Å; nearest metal Ga at 3.03 Å", "from_the_defect_Å": 1.59, "in_the_perfect_film": "O at 1.82, 1.85, 1.86 and 1.88 Å; nearest metal Ga at 3.06 Å", "moved_from_there_Å": 0.32, "initial-state_shift_in_r²SCAN_eV": -0.04, "of_which_the_change_from_the_perfect_film_eV": 0.04, "shift_with_the_hole_eV": {"r²SCAN": -0.17, "LAK": -0.21, "HSE06": -0.17}}, {"line": "In 3d of atom 31", "is": "the nearest metal to an H on metal", "neighbours": "O at 2.10, 2.18, 2.21, 2.25 and 2.43 Å; H at 1.83 Å; nearest metal Zn at 3.14 Å", "from_the_defect_Å": 1.83, "in_the_perfect_film": "O at 2.04, 2.16, 2.22, 2.25, 2.26 and 2.43 Å; nearest metal Zn at 2.95 Å", "moved_from_there_Å": 0.57, "initial-state_shift_in_r²SCAN_eV": -0.1, "of_which_the_change_from_the_perfect_film_eV": -0.22, "shift_with_the_hole_eV": {"r²SCAN": -0.24, "LAK": -0.26, "HSE06": -0.28}}], "other_atoms_within_4_Å": {"columns": "the atom (and its neighbours), its distance from the defect in Å, its initial-state shift in r²SCAN, and the change in that from the perfect film, in eV", "rows": ["Ga 61 (4 O and 1 H, was 4 O) 1.64 0.01 0.29", "O 78 (In2GaZn, was In3Ga) 2.03 0.70 0.48", "In 38 (5 O and 1 H, was 5 O) 2.08 0.00 -0.03", "Zn 69 (4 O) 2.15 0.31 0.26", "O 121 (In3Ga, was In4) 2.27 -0.10 0.14", "O 147 (In2Ga) 2.53 -0.01 -0.39", "O 128 (In3Ga) 2.72 0.39 0.01", "O 137 (InGa2) 2.77 -0.20 -0.16", "O 106 (In2Zn) 2.78 -0.37 0.40", "O 85 (In4, was In3) 2.79 -0.29 0.41", "O 163 (In3) 2.80 -0.37 0.20", "O 83 (InGaZn, was In2GaZn) 2.88 -0.59 -0.52", "O 151 (In3Ga) 2.90 0.04 0.23", "Ga 65 (5 O) 2.96 -0.03 -0.17", "O 162 (In3Zn) 3.02 -0.05 0.24", "O 92 (In2Ga) 3.23 -0.60 -0.58", "O 109 (In4) 3.23 0.03 -0.18", "In 27 (5 O) 3.43 0.03 0.20", "O 156 (In3Ga) 3.46 0.05 -0.01", "O 107 (In3Ga) 3.50 0.52 -0.14", "In 51 (6 O) 3.51 0.19 0.50", "In 57 (6 O) 3.53 0.16 0.40", "In 3 (5 O) 3.62 0.13 0.08", "O 73 (In3Zn) 3.62 0.49 0.10", "Zn 66 (4 O) 3.68 -0.21 -0.61", "O 122 (In3Ga) 3.76 0.08 -0.05", "In 9 (5 O) 3.80 0.10 -0.16", "In 23 (5 O) 3.86 0.08 -0.40"]}, "initial-state_shifts_in_r²SCAN_of_the_cell's_104_O": {"mean_change_from_the_perfect_film_of_the_18_within_4_Å_eV": -0.03, "greatest_eV": {"here": 1.09, "at_the_same_sites_in_the_perfect_film": 0.9}, "number_over_+0.8_eV": {"here": 1, "at_the_same_sites_in_the_perfect_film": 1}}, "mean_seconds_for_one_hole_on_16_vCPUs,_with_the_last_two_starting_from_r²SCAN's_orbitals": {"the start in PBEsol": 413, "r²SCAN": 674, "LAK": 1026, "HSE06": 4079}, "run_times": ["r²SCAN ground state, with core levels and field gradients, in VASP, 2 runs (177 to 178 atoms): 452 to 793 s each on 16 vCPUs (AMD EPYC, Intel Xeon).", "single points with a core hole in r²SCAN, then LAK, then HSE06, in VASP, 3 runs (178 atoms): 4,195 to 8,902 s each on 16 vCPUs (AMD EPYC).", "LAK ground state, with core levels and field gradients, in VASP (178 atoms): 2,194 s on 16 vCPUs (AMD EPYC).", "HSE06 ground state, with core levels and field gradients, in VASP (178 atoms): 3,726 s on 16 vCPUs (AMD EPYC)."]}